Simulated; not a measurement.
{"formula": "Co2CuGa3", "space_group": "P4/mmm", "property": "magnetocrystalline anisotropy and orbital moments", "method": {"name": "r²SCAN with spin–orbit coupling, in the projected form, by second variation, summed by tetrahedra", "program": "dft", "known_error": "On 20 ferromagnetic metals in our tests, given their measured structures and orders, it had the measured easy direction for 16 and the anisotropy constant within a factor of two for 10, but another order can reverse its sign. r²SCAN has no unique form for spins that can tilt. On 60 random magnets with small cells, in the DFT code but with smearing, older PAW data and coarser k-meshes, the spin–orbit part in its multicollinear form, which we trust less, differed from the projected form's by a median of 21%, and had the other sign for 6. In the projected form, second variation came within 10% of self-consistent runs for 56 of the 58 of those that had both."}, "notes": ["The anisotropy is for 0 K, and includes the dipolar energy. We haven't tested the orbital moments against measurements.", "The remaining notes are on the crystal's structure and ground state.", "r²SCAN puts the magnetic metals Cr, Fe and Co too low in energy beside many of their compounds, so one that has been made can seem unstable, most of all where that element is among its competing phases.", "r²SCAN can give a metal moments that are too large, or that the real one lacks, and can choose the wrong order."], "caution": "Some of these results are doubtful; see the notes after them.", "structure": {"cell": {"a": 2.871, "c": 8.846}, "sites": [["Co", "2g", 0, 0, 0.3379], ["Cu", "1a", 0, 0, 0], ["Ga", "1d", 0.5, 0.5, 0.5], ["Ga", "2h", 0.5, 0.5, 0.1801]], "relaxed_in": "r²SCAN", "starting_structure": "a calculated one from the Alexandria database"}, "values": {"anisotropy_constant_MJ_per_m3": -0.019, "anisotropy_energy_meV_per_magnetic_atom": -0.0044, "easy_plane_at_right_angles_to": "c", "direction_is_clear_of_the_k_point_error": false, "orbital_moments_μB": {"spins along c": {"Co": 0.029}, "spins along a": {"Co": 0.03}}}, "ground_state": {"method": "r²SCAN", "program": "dft", "energy_above_hull_meV_per_atom": 58, "magnetic_order": "antiferromagnetic"}, "notes_on_the_results": {"notes": ["In the calculated order, spins are opposed in 1/5 of the Co–Co pairs at 2.87 Å and in half at 4.06 Å. The real crystal's pattern can be another.", "Spin–orbit coupling is added to the collinear state by second variation. In r²SCAN the spin moments within atomic spheres are Co ±0.80 μB.", "The spins come out lying in the plane at right angles to c. Along c they cost 0.0044 meV per magnetic atom more, so K = −0.019 MJ/m³, to within about 0.070 from the k-points and how they are summed. K is too near its error, so which direction is easier isn't settled.", "In meV per magnetic atom, the energy along a less that along c is made of +0.0018 from spin–orbit coupling in second variation with smearing, +0.0010 from removing the smearing and −0.0073 from the dipolar fields between the atoms (without a sample's shape). Half the change in each element's spin–orbit energy is Co −0.0057, Cu +0.0018, Ga +0.0050. That splits what two elements cause together equally between them, and would add up to the first part if second order were exact. The shares leave out what removing the smearing adds, so they are at best a rough guide to which element causes the anisotropy.", "Orbital moments are means over a site's atoms, projected on orthogonalised (Löwdin) atomic orbitals, in second variation, and positive where parallel to the atom's spin.", "The elements' parts nearly cancel, so second variation may be far off a self-consistent result.", "The dipolar part is summed over the spin density of the run without spin–orbit coupling. It leaves out each atom's field on itself, taking an atom to be all the points that lie nearest to it. With touching spheres as the atoms, it would be −0.0068 meV per magnetic atom, in place of −0.0073.", "In its projected form, r²SCAN sees the spin density only along the direction that is being tested, so a tilt of the spins away from that direction has no exchange field.", "The finest k-mesh has 13,122 points. The directions' energies are summed on it by tetrahedra, which have no smearing but converge more slowly with the k-mesh. The density, the spin and orbital moments and the elements' shares have a Gaussian smearing of 0.1 eV. The PAW data and the cutoff, of 561 eV, are the defaults of the DFT code.", "The remaining notes are on the crystal's structure and ground state.", "Against the structure on which the magnetic orders were first compared, the lowest one's relaxation strains the crystal by up to 3.4% and shifts atoms by up to 0.04 Å."]}, "run_times": {"this_property": ["r²SCAN single point (6 atoms, 486 k-points, spin-polarised): 21 s on 4 vCPUs (Intel Xeon).", "NumPy and SciPy, dipolar sum over the spin density: 2 s on 4 vCPUs (Intel Xeon).", "r²SCAN single point with force-theorem magnetic anisotropy, continued from the converged state, 2 runs (6 atoms, 486 k-points, spin-polarised): 2.1 min (3,888-point k-mesh for the non-self-consistent bands) and 5.3 min (13,122-point k-mesh for the non-self-consistent bands) on 4 vCPUs (Intel Xeon).", "Together these used 31 vCPU-minutes."]}}